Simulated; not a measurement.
{"formula": "Fr2CoF5", "space_group": "Pmmm", "property": "Bader charges", "method": {"name": "r²SCAN+U (U = 2.3 eV on Co), with Bader's analysis of the density", "program": "our DFT code", "known_error": "In our tests on over 100 crystals, our DFT code's and VASP's mean charges of an element differed by 0.01 e in the median, and by about 0.3 e at most, in perchlorates, where our DFT code's match a calculation with all the electrons."}, "notes": ["A Bader charge is not an oxidation state: in a salt it's usually smaller, and in an alloy it also counts how the atoms share the space.", "Our own script averages the atoms' charges, and gives any maximum of the density on a bond between two like atoms of a non-metal or metalloid to those atoms.", "The values leave out spin–orbit coupling.", "The remaining notes are on the crystal's structure and ground state.", "Nearly all the compounds of Fr from which the hull is built are copies of like elements' compounds, so a missing competing phase is likelier than usual.", "In our tests on five chlorides and bromides, the gap in r²SCAN with a U was up to 1.5 eV too narrow. We have tested no fluoride, whose gap may be several eV too narrow.", "r²SCAN+U can choose the wrong magnetic order, or give one to a crystal that really has none.", "With a U, an order of the d orbitals can distort a crystal far more than it really does."], "values": {"mean_charges_e": {"Fr": 0.95, "Co": 1.97, "F": -0.77}, "mean_basin_volumes_Å3": {"Fr": 38.3, "Co": 7.3, "F": 15.3}}, "structure": {"cell": {"a": 4.061, "b": 6.653, "c": 6.749}, "sites": [["Fr", "1a", 0, 0, 0], ["Fr", "1g", 0, 0.5, 0.5], ["Co", "1d", 0.5, 0, 0.5], ["F", "1c", 0, 0, 0.5], ["F", "4v", 0.5, 0.198, 0.2989]], "relaxed_in": "r²SCAN+U (U = 2.3 eV on Co)", "starting_structure": "a guess, made by putting other elements into another crystal's structure, with its cell estimated from like compounds, by learned potentials and a fit to DFT's volumes"}, "ground_state": {"method": "r²SCAN+U", "program": "our DFT code", "energy_above_hull_meV_per_atom": 0, "magnetic_order": "antiferromagnetic"}, "notes_on_the_results": {"notes": ["The basins leave out 12% of the cell, where the density is under 0.001 electrons per bohr³.", "The remaining notes are on the crystal's structure and ground state.", "The crystal's structure is within 0.1 Å of space group P4/mmm.", "The crystal's relaxation began in space group P4/mmm with 8 atoms in the primitive cell, and didn't keep that symmetry."]}, "run_times": {"this_property": ["Our DFT code, r²SCAN+U single point with Bader charges (16 atoms, 96 k-points, spin-polarised): 33 s on 16 vCPUs (Intel Xeon)."]}}